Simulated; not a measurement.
{"formula": "CsTl2BiBr6", "space_group": "R3", "property": "spin–orbit splittings at the band edges", "method": {"name": "r²SCAN with spin–orbit coupling", "program": "dft", "known_error": "In our tests on 11 semiconductors with no atom heavier than tellurium, r²SCAN's split-off energies were typically 5% under the measured ones (in Carrier and Wei, arXiv:cond-mat/0403409), while its gaps are usually too narrow, and its spin splittings have had only one test against measurement (Sakano et al., arXiv:1205.3005)."}, "notes": ["The bands, and so the gap, were made self-consistent with spin–orbit coupling, with no atom moved.", "Coordinates of k are in the reciprocal axes of the conventional cell.", "The remaining notes are on the crystal's structure and ground state.", "Without spin–orbit coupling, the gap in r²SCAN+rVV10 of a compound of Pb, Bi or Po can be far wider than the real one, as it is in PbTe and Bi₂Te₃.", "With spin–orbit coupling a gap in r²SCAN+rVV10 is usually too narrow, so it needn't be nearer the real one than the gap without."], "caution": "The crystal's structure or ground state is in some doubt; see the notes after the results.", "structure": {"cell": {"a": 8.312, "c": 20.273}, "sites": [["Cs", "3a", 0, 0, 0], ["Tl", "3a", 0, 0, 0.209], ["Tl", "3a", 0, 0, 0.737], ["Bi", "3a", 0, 0, 0.5269], ["Br", "9b", 0.0606, 0.3633, 0.1161], ["Br", "9b", 0.089, 0.7085, 0.2839]], "relaxed_in": "r²SCAN+rVV10", "starting_structure": "a calculated one from the Alexandria database"}, "values": {"r²SCAN_gap_without_the_coupling_eV": 3.39, "r²SCAN_gap_with_the_coupling_eV": 2.35, "valence_top_at": "near k = (0, 0, 0.37)", "conduction_bottom_at": "near k = (0.25, −0.13, 0.5)", "valence_spin_splitting_meV": 61, "valence_spin_splitting_coefficient_α_eV_Å": 0.31, "conduction_spin_splitting_meV": 200}, "ground_state": {"method": "r²SCAN+rVV10", "program": "dft", "energy_above_hull_meV_per_atom": 74, "magnetic_order": "none"}, "notes_on_the_results": {"notes": ["Without the coupling, neither edge is a threefold level that lies clear of the other bands, so no split-off energy is given.", "Spins at the valence edge: the band's two branches lie 61 meV apart. The edge lies 0.116 Å⁻¹ from Γ, where time reversal makes them meet, and 19 meV higher than the band there. Near Γ they part by 2αk, with a linear coefficient α of 0.31 eV Å along [0 0 1] and 0.26 across it. The spins mix Rashba's pattern with a radial one. Their component along any one axis makes up at most 44% of their squared length, with each direction of k weighted by its splitting squared. But the spin–orbit field that splits the branches keeps less to one axis than the spins do, since they follow it more fully along some axes than along others. The field's share, which is the largest α² over the sum of α² along α's three principal axes, is 40%, and counts as the overall share. Rashba's pattern makes up 33% of the spins' squared length, with the same weights.", "Spins at the conduction edge: the band's two branches lie 204 meV apart. The edge is a valley away from the k-points at which time reversal makes them meet, so it has no linear coefficient. Of such points the band comes nearest to the edge at the zone-boundary point k = (0, 0, 1.5), 80 meV higher, near which its branches part by 2αk, with α of 0.56 eV Å across [0 0 1] and 0.23 along it.", "The remaining notes are on the crystal's structure and ground state.", "The crystal's relaxation moved far from the starting structure."]}, "run_times": {"this_property": ["r²SCAN single point, 2 runs (10 atoms): 10 s (3×3×3 k-mesh) and 18 s (98 k-points) on 4 vCPUs (Intel Xeon).", "r²SCAN single point with band energies, 4 runs (10 atoms, 3×3×3 k-mesh): from 24 s (bands at 25 k-points) to 37 s (bands at 44 k-points) on 4 vCPUs (Intel Xeon), summing to 2.0 min.", "r²SCAN+SOC single point with band energies (10 atoms, 3×3×3 k-mesh, with a search for the band edges over many further k-points): 36 s on 16 vCPUs (Intel Xeon).", "Together these used 20 vCPU-minutes."]}}